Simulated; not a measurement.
{"formula": "SrRuO3", "space_group": "Cm", "property": "infrared spectrum", "method": {"name": "PBEsol+U (U = 3.5 eV on Ru), from the harmonic vibrations at Γ and the Born charges", "program": "dft", "known_error": "In our tests of r²SCAN on 200 measured infrared and Raman lines of 41 crystals, half of the frequencies were within 1.6% and nine in ten within 7%, soft ones worst, but no intensity was compared with a measurement; none of those tests was on a magnet or was in PBEsol+U."}, "notes": ["By symmetry, the optical modes are 25A′ + 17A″, seen in both Raman and infrared spectra.", "Only a few kinds of bond are examined in naming a mode's motion, so it may also stretch others.", "The lines are at their harmonic, transverse frequencies. Stability away from Γ wasn't calculated. Intensities are areas, averaged over directions and for a mole of the formula as it's written. A relative one has the largest as 100. Brackets give the direction of the field that is absorbed. Only the main shares of the kinetic energy are given.", "The remaining notes are on the crystal's structure and ground state.", "r²SCAN can choose the wrong magnetic order, or give one to a crystal that really has none."], "caution": "The crystal's structure or ground state is in some doubt; see the notes after the results.", "structure": {"cell": {"a": 9.698, "b": 5.607, "c": 7.668, "beta": 113.41}, "sites": [["Sr", "2a", 0, 0, 0], ["Sr", "2a", 0.1979, 0, 0.6389], ["Sr", "2a", 0.42, 0, 0.2804], ["Ru", "2a", 0.5797, 0, 0.7977], ["Ru", "2a", 0.7222, 0, 0.1471], ["Ru", "2a", 0.8164, 0, 0.4994], ["O", "2a", 0.5025, 0, 0.004], ["O", "2a", 0.6497, 0, 0.5942], ["O", "2a", 0.9411, 0, 0.3426], ["O", "4b", 0.1999, 0.2475, 0.3148], ["O", "4b", 0.2358, 0.2629, 0.9587], ["O", "4b", 0.4316, 0.2573, 0.6811]], "relaxed_in": "r²SCAN", "starting_structure": "a calculated one from the Open Quantum Materials Database"}, "values": {"infrared_active_lines": 42, "strongest_line_cm-1": 431, "its_intensity_km_per_mol": 1149, "total_intensity_km_per_mol": 5634, "highest_polar_longitudinal_frequency_cm-1": 732, "lines": [{"frequency_cm-1": 61, "symmetry": "A″ (∥ b)", "relative_intensity": 2, "raman_active": true, "kinetic_energy": "O 53%, Sr 32%"}, {"frequency_cm-1": 63, "symmetry": "A′ (⊥ b)", "relative_intensity": 6, "raman_active": true, "kinetic_energy": "Sr 80%"}, {"frequency_cm-1": 90, "symmetry": "A″ (∥ b)", "relative_intensity": 5, "raman_active": true, "kinetic_energy": "Sr 50%, O 41%"}, {"frequency_cm-1": 94, "symmetry": "A′ (⊥ b)", "relative_intensity": 2, "raman_active": true, "kinetic_energy": "Sr 84%"}, {"frequency_cm-1": 97, "symmetry": "A″ (∥ b)", "relative_intensity": 1, "raman_active": true, "kinetic_energy": "O 46%, Sr 45%"}, {"frequency_cm-1": 103, "symmetry": "A′ (⊥ b)", "relative_intensity": 4, "raman_active": true, "kinetic_energy": "Sr 82%"}, {"frequency_cm-1": 111, "symmetry": "A′ (⊥ b)", "relative_intensity": 2, "raman_active": true, "kinetic_energy": "Sr 85%"}, {"frequency_cm-1": 112, "symmetry": "A″ (∥ b)", "relative_intensity": 5, "raman_active": true, "kinetic_energy": "Sr 58%, O 37%"}, {"frequency_cm-1": 119, "symmetry": "A″ (∥ b)", "relative_intensity": 0, "raman_active": true, "kinetic_energy": "O 50%, Ru 25%, Sr 24%"}, {"frequency_cm-1": 119, "symmetry": "A′ (⊥ b)", "relative_intensity": 0, "raman_active": true, "kinetic_energy": "Sr 90%"}, {"frequency_cm-1": 126, "symmetry": "A′ (⊥ b)", "relative_intensity": 10, "raman_active": true, "kinetic_energy": "Sr 46%, Ru 31%, O 23%"}, {"frequency_cm-1": 136, "symmetry": "A″ (∥ b)", "relative_intensity": 1, "raman_active": true, "kinetic_energy": "Sr 42%, O 40%, Ru 18%"}, {"frequency_cm-1": 154, "symmetry": "A′ (⊥ b)", "relative_intensity": 2, "raman_active": true, "kinetic_energy": "Sr 45%, Ru 32%, O 23%"}, {"frequency_cm-1": 176, "symmetry": "A″ (∥ b)", "relative_intensity": 4, "raman_active": true, "kinetic_energy": "O 72%, Ru 21%"}, {"frequency_cm-1": 191, "symmetry": "A′ (⊥ b)", "relative_intensity": 2, "raman_active": true, "kinetic_energy": "Ru 53%, O 44%"}, {"frequency_cm-1": 215, "symmetry": "A′ (⊥ b)", "relative_intensity": 5, "raman_active": true, "kinetic_energy": "Ru 66%, O 29%"}, {"frequency_cm-1": 220, "symmetry": "A″ (∥ b)", "relative_intensity": 0, "raman_active": true, "kinetic_energy": "O 56%, Ru 41%"}, {"frequency_cm-1": 243, "symmetry": "A″ (∥ b)", "relative_intensity": 0, "raman_active": true, "kinetic_energy": "O 92%"}, {"frequency_cm-1": 248, "symmetry": "A′ (⊥ b)", "relative_intensity": 16, "raman_active": true, "kinetic_energy": "Ru 70%, O 29%"}, {"frequency_cm-1": 275, "symmetry": "A″ (∥ b)", "relative_intensity": 2, "raman_active": true, "kinetic_energy": "O 75%, Ru 25%"}, {"frequency_cm-1": 292, "symmetry": "A′ (⊥ b)", "relative_intensity": 0, "raman_active": true, "kinetic_energy": "O 71%, Ru 27%"}, {"frequency_cm-1": 308, "symmetry": "A″ (∥ b)", "relative_intensity": 0, "raman_active": true, "kinetic_energy": "O 73%, Ru 27%"}, {"frequency_cm-1": 317, "symmetry": "A′ (⊥ b)", "relative_intensity": 5, "raman_active": true, "kinetic_energy": "O 63%, Ru 37%"}, {"frequency_cm-1": 321, "symmetry": "A″ (∥ b)", "relative_intensity": 4, "raman_active": true, "kinetic_energy": "O 94%"}, {"frequency_cm-1": 329, "symmetry": "A′ (⊥ b)", "relative_intensity": 1, "raman_active": true, "kinetic_energy": "O 84%, Ru 15%"}, {"frequency_cm-1": 338, "symmetry": "A″ (∥ b)", "relative_intensity": 5, "raman_active": true, "kinetic_energy": "O 91%"}, {"frequency_cm-1": 343, "symmetry": "A′ (⊥ b)", "relative_intensity": 7, "raman_active": true, "kinetic_energy": "O 80%, Ru 20%"}, {"frequency_cm-1": 371, "symmetry": "A′ (⊥ b)", "relative_intensity": 19, "raman_active": true, "kinetic_energy": "O 92%"}, {"frequency_cm-1": 392, "symmetry": "A′ (⊥ b)", "relative_intensity": 6, "raman_active": true, "kinetic_energy": "O 90%", "motion": "stretches Ru–O"}, {"frequency_cm-1": 411, "symmetry": "A″ (∥ b)", "relative_intensity": 0, "raman_active": true, "kinetic_energy": "O 92%", "motion": "stretches Ru–O"}, {"frequency_cm-1": 431, "symmetry": "A′ (⊥ b)", "relative_intensity": 100, "raman_active": true, "kinetic_energy": "O 78%, Ru 22%", "motion": "stretches Ru–O"}, {"frequency_cm-1": 452, "symmetry": "A′ (⊥ b)", "relative_intensity": 26, "raman_active": true, "kinetic_energy": "O 87%", "motion": "stretches Ru–O"}, {"frequency_cm-1": 505, "symmetry": "A′ (⊥ b)", "relative_intensity": 9, "raman_active": true, "kinetic_energy": "O 88%", "motion": "stretches Ru–O"}, {"frequency_cm-1": 530, "symmetry": "A″ (∥ b)", "relative_intensity": 3, "raman_active": true, "kinetic_energy": "O 89%", "motion": "stretches Ru–O"}, {"frequency_cm-1": 545, "symmetry": "A′ (⊥ b)", "relative_intensity": 31, "raman_active": true, "kinetic_energy": "O 89%", "motion": "stretches Ru–O"}, {"frequency_cm-1": 555, "symmetry": "A″ (∥ b)", "relative_intensity": 51, "raman_active": true, "kinetic_energy": "O 81%, Ru 19%", "motion": "stretches Ru–O"}, {"frequency_cm-1": 583, "symmetry": "A′ (⊥ b)", "relative_intensity": 30, "raman_active": true, "kinetic_energy": "O 89%", "motion": "stretches Ru–O"}, {"frequency_cm-1": 622, "symmetry": "A′ (⊥ b)", "relative_intensity": 8, "raman_active": true, "kinetic_energy": "O 86%", "motion": "stretches Ru–O"}, {"frequency_cm-1": 642, "symmetry": "A′ (⊥ b)", "relative_intensity": 15, "raman_active": true, "kinetic_energy": "O 96%", "motion": "stretches Ru–O"}, {"frequency_cm-1": 646, "symmetry": "A′ (⊥ b)", "relative_intensity": 13, "raman_active": true, "kinetic_energy": "O 96%", "motion": "stretches Ru–O"}, {"frequency_cm-1": 652, "symmetry": "A″ (∥ b)", "relative_intensity": 32, "raman_active": true, "kinetic_energy": "O 97%", "motion": "stretches Ru–O"}, {"frequency_cm-1": 707, "symmetry": "A′ (⊥ b)", "relative_intensity": 52, "raman_active": true, "kinetic_energy": "O 95%", "motion": "stretches Ru–O"}]}, "ground_state": {"method": "r²SCAN", "program": "dft", "energy_above_hull_meV_per_atom": 51, "magnetic_order": "antiferromagnetic"}, "notes_on_the_results": {"notes": ["In r²SCAN the gap is under 0.3 eV, so the crystal was relaxed again in PBEsol+U, with a U of 3.5 eV on Ru. These results are for that crystal, and the structure that is given is the one from which it began. The new cell is 0.8% smaller, and its gap on the k-mesh is 0.71 eV.", "The Born charges, as means over directions and each element's atoms, are 2.87 for Sr, 4.18 for Ru and −2.35 for O. A line's dipole needn't follow from the mean Born charges, since their principal values run from −0.62 to 10.37 for Ru and from −7.15 to −0.89 for O.", "The remaining notes are on the crystal's structure and ground state.", "The crystal's relaxation began in space group R-3m with 15 atoms in the primitive cell, and didn't keep that symmetry.", "The crystal lies 51 meV per atom above another structure of this formula, one from the Materials Project in space group Pnma.", "Against the structure on which the magnetic orders were first compared, the lowest one's relaxation strains the crystal by up to 2.0% and shifts atoms by up to 0.52 Å.", "Without a U, the gap in r²SCAN of a compound with moments on an open d shell can be several times too narrow.", "The ground state leaves out spin–orbit coupling, which is strong on Ru, and can change or remove the moments, and with them the order and any gap."]}, "run_times": {"this_property": ["PBEsol+U single point, 2 runs (30 atoms, 24 k-points, spin-polarised): 30 to 42 s each on 4 vCPUs (AMD EPYC).", "PBEsol+U single point, 2 runs (30 atoms, spin-polarised): 36 s (96 k-points) and 39 s (128 k-points) on 16 vCPUs (AMD EPYC).", "PBEsol+U search for the lowest filling of the orbitals (30 atoms, 9 k-points, spin-polarised, light settings): 1.8 min on 4 vCPUs (AMD EPYC).", "PBEsol+U relaxation (30 atoms, 48 k-points, spin-polarised, 9 steps): 74 s on 16 vCPUs (AMD EPYC).", "PBEsol+U single point with band energies, 3 runs (30 atoms, 96 k-points, spin-polarised): from 44 s (bands at 33 k-points) to 1.8 min (bands at 130 k-points) on 16 vCPUs (AMD EPYC), summing to 3.6 min.", "PBEsol+U DFPT Γ-point phonons, permittivity and Born charges with their ground state (30 atoms, 96 k-points, 384-point k-mesh for the field's response in a reduced basis, spin-polarised): 4.2 h on 32 vCPUs (Intel Xeon).", "Together these used 136 vCPU-hours."]}}